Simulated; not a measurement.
{"formula": "Ti9O2N4", "space_group": "P-3c1", "property": "band gap", "method": {"name": "HSE06, without phonons or spin–orbit coupling", "program": "dft", "known_error": "In our tests HSE06 closed several narrow gaps, of up to 0.3 eV, and an optical one of 0.75 eV. A zero can also be false where the real crystal has a lower symmetry."}, "notes": ["The calculation keeps the crystal's symmetry, so it could miss a gap that needs orbitals or charges to order, or atoms to pair."], "values": {"band_gap_eV": 0.0}, "structure": {"cell": {"a": 5.17, "c": 14.412}, "sites": [["Ti", "6f", 0.3314, 0, 0.25], ["Ti", "12g", 0.0089, 0.3448, 0.5825], ["O", "4c", 0, 0, 0.1615], ["N", "4d", "1/3", "2/3", 0.1736], ["N", "4d", "1/3", "2/3", 0.4935]], "relaxed_in": "r²SCAN", "starting_structure": "a calculated one from the Alexandria database"}, "ground_state": {"method": "r²SCAN", "program": "dft", "energy_above_hull_meV_per_atom": 42, "band_gap_eV": 0.0, "magnetic_order": "none"}, "run_times": {"this_property": ["HSE06 single point with band energies (30 atoms, 54 k-points, bands at 9 k-points): 14 min on 16 vCPUs (Intel Xeon).", "HSE06 single point (30 atoms, 54 k-points): 1.9 min on 16 vCPUs (AMD EPYC).", "Together these used 4.3 vCPU-hours."]}}